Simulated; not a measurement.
{"formula": "NH4MnBr3", "space_group": "P6_3", "property": "band gap", "method": {"name": "HSE06, without phonons or spin–orbit coupling", "program": "dft"}, "notes": ["Whether the gap is direct is judged in the zone of the magnetic cell, which is twice as large as the crystal's primitive cell and folds its bands.", "Excitations within a partly filled d shell can absorb light far below this gap.", "The remaining notes are on the crystal's structure and ground state.", "r²SCAN+U+rVV10 can choose the wrong magnetic order, or give one to a crystal that really has none."], "structure": {"cell": {"a": 7.436, "c": 6.485}, "sites": [["N", "2b", "1/3", "2/3", 0], ["H", "2b", "1/3", "2/3", 0.158], ["H", "6c", 0.2012, 0.5352, 0.9502], ["Mn", "2a", 0, 0, 0.1905], ["Br", "6c", 0.1208, 0.792, 0.4392]], "relaxed_in": "r²SCAN+U+rVV10 (U = 1.7 eV on Mn)", "starting_structure": "a guess, made by putting other elements into another crystal's structure, and relaxing or resizing it with learned potentials"}, "values": {"band_gap_eV": 4.7, "gap_type": "direct", "least_direct_gap_eV": 4.7, "sizes_of_the_largest_moments_within_atomic_spheres_μB": {"Mn": 4.54}}, "ground_state": {"method": "r²SCAN+U+rVV10", "program": "dft", "energy_above_hull_meV_per_atom": 6, "band_gap_eV": 4.03, "magnetic_order": "antiferromagnetic"}, "notes_on_the_results": {"on_the_method": {"known_error": "We have no test on such salts of divalent manganese, and in our tests on ten ionic halides without moments, to which it gave 4 to 6 eV, HSE06 was 1.1 to 2.6 eV narrower than the measured band gap."}}, "run_times": {"this_property": ["HSE06 single point with band energies (36 atoms, 8 k-points, bands at 5 k-points, spin-polarised): 73 s on 16 vCPUs (Intel Xeon)."]}}